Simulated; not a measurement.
{"formula": "BiSiSe3", "space_group": "R-3", "property": "point defect", "of": {"defect": "F on Se's site"}, "method": {"name": "HSE06 supercell at one k-point, with the atoms held where r²SCAN+rVV10 left them after a search in PBEsol, and corrected for its size", "program": "VASP 6.6.1, with our DFT code for the band gap and the permittivities, our DFT code for the step to the valence-band top, and pydefect 0.10.1 for the correction", "known_error": "Twenty donors' levels were 0.13 eV from measured ones on average, but the eight deeper than 0.1 eV were 0.3 off and the worst 1.2. Any check of this hybrid's levels against measurement, here or in the notes, used r²SCAN's step from the supercell's highest filled level to the valence-band top. None was repeated with the hybrid's own step, which is used here. That step is calculated in our DFT code, and is taken to be the same in VASP."}, "notes": ["Charges from +1 to −1 were calculated, in a supercell of 50 atoms whose images lie 10.4 Å apart. There, at one mean-value k-point, away from Γ, VASP relaxed ten defect structures with PBEsol, and then, with r²SCAN+rVV10, the best at each charge that the defect held. A relaxation stops, often at its first step in the second functional, once it is predicted to gain under 4 meV more in the first or 8 meV in the second, and that gain is counted. One that runs out of steps may have up to 50 meV left. The size correction (after Kumagai and Oba) uses a static permittivity of 7 to 29 by axis.", "Only the nearest neighbours are listed, so longer bonds may be left out.", "The remaining notes are on the crystal's structure and ground state.", "The ground state's two gaps alone don't show whether spin–orbit coupling has inverted the bands.", "Without spin–orbit coupling, the gap in r²SCAN+rVV10 of a compound of Pb, Bi or Po can be far wider than the real one, as it is in PbTe and Bi₂Te₃.", "With spin–orbit coupling a gap in r²SCAN+rVV10 is usually too narrow, unless the bands are inverted, so it needn't be nearer the real one than the gap without."], "structure": {"cell": {"a": 6.797, "c": 20.546}, "sites": [["Bi", "6c", 0, 0, 0.1671], ["Si", "6c", 0, 0, 0.4442], ["Se", "18f", 0.0018, 0.3207, 0.5908]], "relaxed_in": "r²SCAN+rVV10", "starting_structure": "a guess, made by putting other elements into another crystal's structure, and relaxing or resizing it with learned potentials"}, "values": {"host_band_gap_eV": 1.3, "stable_charges": [1, -1], "transition_levels": [{"charges": "+1/-1", "above_valence_band_eV": 0.59, "below_conduction_band_eV": 0.71}]}, "ground_state": {"method": "r²SCAN+rVV10", "program": "our DFT code", "energy_above_hull_meV_per_atom": 0, "magnetic_order": "none"}, "notes_on_the_results": {"notes": ["VASP then ran HSE06 on four of the defect's structures and on the perfect cell, with the atoms held. Those are the states that were stable in r²SCAN or might become so, and the hybrid hasn't tested any other charge. The valence-band top is the perfect cell's highest level, moved by HSE06's own step from its k-point to the true top, and the gap of 1.3 eV is HSE06's by our DFT code. These values leave out spin–orbit coupling, which narrows the ground state's gap by 0.52 eV. The step from the perfect cell's highest filled level to the valence-band top is 0.53 eV, by two HSE06 runs in our DFT code on r²SCAN+rVV10's structures: the perfect supercell at its one k-point, and the crystal's own cell on a k-mesh. Having only one k-point shifts that level, usually downwards through the exact exchange, and counting the step from it cancels that error.", "As the Fermi level rises through the gap, the defect's charge goes from +1 to −1. (+1/−1) lies 0.59 eV above the valence-band top and 0.71 eV below the conduction-band bottom. It takes more than one electron at once (negative U), and there the charge 0 lies 0.16 eV higher.", "Counting from the valence-band top, the study from r²SCAN+rVV10's energies, in the same gap, has (+1/−1) at 0.55 eV.", "At a charge of +1, it has 1 Si at 1.65 Å, where Se had 1 Si at 2.29 Å, and lies 0.7 Å off the site. At a charge of −1, it has 1 Si at 1.63 Å, where Se had 1 Si at 2.29 Å, and lies 1.0 Å off the site."]}, "run_times": {"this_property": ["Our DFT code, r²SCAN single point, 2 runs (10 atoms): 10 s (50 k-points) and 22 s (196 k-points) on 4 vCPUs (Intel Xeon).", "Our DFT code, r²SCAN single point with band energies, 2 runs (10 atoms, 50 k-points): 9 s (bands at 3 k-points) and 19 s (bands at 36 k-points) on 4 vCPUs.", "Our DFT code, HSE06 single point with band energies (10 atoms, 4×4×4 k-mesh, bands at 1 k-point): 2.0 min on 16 vCPUs (Intel Xeon).", "Our DFT code, r²SCAN single point with band energies (10 atoms, 81 k-points, bands at 4 k-points): 10 s on 4 vCPUs (Intel Xeon).", "Our DFT code, r²SCAN DFPT Γ-point phonons, permittivity and Born charges with their ground state (10 atoms, 98 k-points, further k-points of its own for the field's response): 97 s on 16 vCPUs (Intel Xeon).", "pydefect, finite-size charge corrections, 38 runs: 2 to 5 s each on 4 vCPUs, summing to 1.9 min.", "Our DFT code, HSE06 single point of the perfect supercell for the step to the valence-band top (50 atoms, 1 k-point): 35 s on 16 vCPUs (Intel Xeon).", "Our DFT code, HSE06 single point with band edges for the step to the valence-band top (10 atoms, 100 k-points): 12 s on 16 vCPUs (Intel Xeon).", "Its runs, timed or not, include those on the perfect crystal, and the semilocal search for the defect's structures."]}}